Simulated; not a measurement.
{"formula": "MgCd4Te5", "space_group": "R3m", "property": "Seebeck coefficient against doping and temperature", "of": {"carriers": "holes"}, "method": {"name": "Boltzmann equation at a constant relaxation time, on r²SCAN's bands with spin–orbit coupling and without rVV10", "program": "The DFT code and BoltzTraP2 26.3.1", "known_error": "In our only tests with gaps over 1 eV in r²SCAN, on three oxides and TiCoSb, whose gaps reach 2.2 eV, it fell short of all 14 measured coefficients, typically by a third. Our checks add no k-points between the lines that a note describes, so a value can occasionally be off by several times what they show, above all where many bands cross near an edge, as in a supercell."}, "notes": ["Each mass is that of one parabolic band with as many holes and the same conductivity or Seebeck coefficient.", "The values without an axis are for grains of all orientations side by side.", "While one sign of carrier conducts, the coefficient depends on how the relaxation time changes with energy, and not on its length. The second set of values has scattering in proportion to the density of states, which in doped crystals missed measurements by more, nearly always falling short, and sometimes had the wrong sign.", "Doping only moves the Fermi level in the static crystal's bands, which is crude at 10²¹ per cm³. Phonon drag and polarons are left out, and whether the crystal can be so doped or so heated isn't calculated.", "The remaining notes are on the crystal's structure and ground state.", "The gap in r²SCAN+rVV10 is typically 20 to 30% too narrow, by our tests.", "With spin–orbit coupling a gap in r²SCAN+rVV10 is usually too narrow, so it needn't be nearer the real one than the gap without."], "structure": {"cell": {"a": 4.601, "c": 56.287}, "sites": [["Mg", "3a", 0, 0, 0], ["Cd", "3a", 0, 0, 0.1998], ["Cd", "3a", 0, 0, 0.3991], ["Cd", "3a", 0, 0, 0.6001], ["Cd", "3a", 0, 0, 0.7995], ["Te", "3a", 0, 0, 0.1496], ["Te", "3a", 0, 0, 0.3488], ["Te", "3a", 0, 0, 0.5499], ["Te", "3a", 0, 0, 0.7493], ["Te", "3a", 0, 0, 0.9504]], "relaxed_in": "r²SCAN+rVV10", "starting_structure": "a calculated one from the Alexandria database"}, "values": {"net_doping_per_cm3": [1e+18, 1e+19, 1e+20, 1e+21], "seebeck_coefficient_microvolt_per_K": {"300 K": [432, 244, 96, 30], "600 K": [543, 348, 171, 61], "900 K": [609, 413, 227, 91]}, "seebeck_coefficient_with_scattering_by_density_of_states_microvolt_per_K": {"300 K": [361, 177, 56, 10], "600 K": [471, 276, 108, 22], "900 K": [513, 337, 155, 35]}, "seebeck_coefficient_by_axis_microvolt_per_K": {"a": {"300 K": [424, 235, 90, 30], "600 K": [536, 341, 168, 62], "900 K": [605, 410, 225, 92]}, "c": {"300 K": [533, 338, 127, 32], "600 K": [589, 390, 188, null], "900 K": [629, 433, 237, null]}}, "conductivity_over_relaxation_time_1e18_per_ohm_m_s": {"300 K": [0.049, 0.46, 3.8, 26], "600 K": [0.038, 0.38, 3.4, 25], "900 K": [0.033, 0.33, 3.1, 25]}, "conductivity_over_relaxation_time_by_axis_1e18_per_ohm_m_s": {"a": {"300 K": [0.068, 0.64, 4.7, 32], "600 K": [0.05, 0.49, 4.3, 31], "900 K": [0.042, 0.42, 3.9, 30]}, "c": {"300 K": [0.011, 0.12, 1.8, 14], "600 K": [0.015, 0.16, 1.7, 13], "900 K": [0.016, 0.16, 1.6, null]}}, "undoped_seebeck_coefficient_microvolt_per_K": {"600 K": -710, "900 K": -487}, "undoped_seebeck_coefficient_with_scattering_by_density_of_states_microvolt_per_K": {"600 K": -992, "900 K": -665}, "undoped_seebeck_coefficient_by_axis_microvolt_per_K": {"a": {"600 K": -639, "900 K": -446}, "c": {"600 K": -896, "900 K": -594}}, "undoped_conductivity_over_relaxation_time_1e18_per_ohm_m_s": {"600 K": 3.2e-05, "900 K": 0.0027}, "undoped_conductivity_over_relaxation_time_by_axis_1e18_per_ohm_m_s": {"a": {"600 K": 3.5e-05, "900 K": 0.0029}, "c": {"600 K": 2.7e-05, "900 K": 0.0022}}, "undoped_carriers_of_each_sign_per_cm3": {"600 K": 130000000000000.0, "900 K": 1.2e+16}, "fermi_level_below_the_valence_band_top_eV": {"300 K": [-0.07, 0.0, 0.1, 0.37], "600 K": [-0.2, -0.08, 0.07, 0.36], "900 K": [-0.35, -0.17, 0.02, 0.34]}, "conductivity_mass_in_electron_masses": {"300 K": [0.58, 0.61, 0.75, 1.1], "600 K": [0.73, 0.74, 0.82, 1.1], "900 K": [0.84, 0.85, 0.9, 1.1]}, "seebeck_mass_in_electron_masses": {"300 K": [0.62, 0.64, 0.74, 1.0], "600 K": [0.74, 0.74, 0.8, 1.0], "900 K": [0.83, 0.83, 0.87, 1.1]}, "highest_power_factor_over_relaxation_time_1e10_W_per_m_K2_s": {"300 K": 3.7, "600 K": 11, "900 K": 21}, "doping_at_that_power_factor_per_cm3": {"300 K": 6e+19, "600 K": 4e+20, "900 K": 6e+20}, "seebeck_coefficient_at_that_power_factor_microvolt_per_K": {"300 K": 128, "600 K": 96, "900 K": 118}, "with_a_coefficient_of_at_least_100_microvolt_per_K": {"highest_power_factor_over_relaxation_time_1e10_W_per_m_K2_s": {"600 K": 11}, "doping_at_that_power_factor_per_cm3": {"600 K": 4e+20}, "seebeck_coefficient_at_that_power_factor_microvolt_per_K": {"600 K": 100}}, "gap_of_these_bands_eV": 1.18}, "ground_state": {"method": "r²SCAN+rVV10", "program": "dft", "energy_above_hull_meV_per_atom": 1, "magnetic_order": "none"}, "notes_on_the_results": {"notes": ["The bands have a gap of 1.18 eV, against a gap of 1.44 eV without spin–orbit coupling.", "The sums count the calculated bands' states within 1.2 eV of the band edges, with BoltzTraP2's limit on the Fermi function's argument (fd._FD_XMAX) set to 60. For the second set, our script finds the mean squared velocity at each energy in bins of 0.005 meV, on up to eight randomly shifted k-meshes.", "BoltzTraP2 interpolated the bands from 186 k-points that symmetry leaves distinct, and misses further points near the edges by about 1 meV. The crystal's lattice planes lie up to 18.8 Å apart, so each k-point near a band edge was put on a line of 16 across the zone, at right angles to those planes. As a check, the sums were repeated with lines of half as many, and with a Fourier series that is smoother from one line to the next, each time with other random shifts. That changes the given tables of Seebeck coefficients and conductivities by 5% or less, with a coefficient's size taken as at least 86 μV/K and at most 500. Any that it changes by over 5%, or doesn't give, is null, as is an axis's coefficient wherever its conductivity is. So is any mass or power factor that rests on one, or itself changes by over 10%, or whose best doping isn't settled.", "At 900 K and light doping, the undoped crystal's own electrons and holes shrink the second set's values. Those values then hang on the gap.", "The undoped values hang on the gap, and the coefficient above all on the assumption that electrons and holes have the same relaxation time. At 600 and 900 K they hold only for a perfect crystal, since a real one's defects can outnumber so few carriers. At 300 K so few carriers cross the gap that they aren't given.", "The highest power factor is sought among the dopings of 10¹⁷ to 10²¹ per cm³ that give the coefficient the carriers' own sign, and leave the Fermi level within 0.5 eV of the gap. At 600 K its coefficient is under 100 μV/K in size, so the carriers' own conduction of heat would leave a poor thermoelectric."]}, "run_times": {"this_property": ["r²SCAN single point, 2 runs (10 atoms): 10 s (25 k-points) and 19 s (128 k-points) on 4 vCPUs (AMD EPYC).", "r²SCAN single point with band energies, 2 runs (10 atoms, 25 k-points): 15 s (bands at 7 k-points) and 26 s (bands at 35 k-points) on 4 vCPUs (AMD EPYC).", "r²SCAN+SOC single point with band energies, 5 runs (10 atoms, 25 k-points): from 15 s (bands at 10 k-points) to 4.7 min (bands at 141 k-points) on 16 vCPUs, summing to 6.2 min.", "BoltzTraP2, band interpolation and Boltzmann transport, 3 runs (10 atoms, 28 bands): from 30 s (110 irreducible k-points) to 37 s (186 irreducible k-points) on 4 vCPUs (AMD EPYC), summing to 99 s.", "Together these used 1.8 vCPU-hours."]}}